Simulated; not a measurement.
{"formula": "Tb2TiO5", "space_group": "Pnma", "property": "shifts of the vibrations at Γ with pressure", "method": {"name": "harmonic modes at Γ, from force constants by perturbation theory in r²SCAN, in cells with 2% less and more volume, with the shape and atoms relaxed", "program": "Our DFT code, with our own scripts for the modes and their slopes", "known_error": "In our tests on 14 insulators without moments, half of 62 measured slopes, all under 10 cm⁻¹ per GPa, were met within 0.4, and nine in ten within 1.1."}, "notes": ["A Grüneisen parameter is −d ln ν/d ln V, and a slope is that times the frequency over the bulk modulus, both at zero pressure and 0 K.", "In our tests, two codes' Grüneisen parameters differed by up to 0.15 for lines above 170 cm⁻¹, and mostly by up to 0.4 for those from 90 to 150, and none under 90 was compared. For a line near 90 cm⁻¹ that pressure softens fast, they were −5.9 and −4.4.", "Polar modes are taken at their transverse frequencies.", "Our tests of these vibrations against measurement had no crystal with a partly filled 4f shell in the core.", "The remaining notes are on the crystal's structure and ground state.", "Tb is calculated as trivalent, with its 4f electrons held in the core, so their moment and levels are left out. Its PAW file is pslibrary's, regenerated with an added f projector that was set by agreement with VASP.", "Tb's filled 4f level can really lie above the anions' bands, and narrow the gap greatly.", "The gap in r²SCAN is usually too narrow, unless a real 4f level lies inside it."], "caution": "The crystal's structure or ground state is in some doubt; see the notes after the results.", "structure": {"cell": {"a": 10.381, "b": 3.704, "c": 11.275}, "sites": [["Tb", "4c", 0.1145, 0.25, 0.2233], ["Tb", "4c", 0.1367, 0.25, 0.5558], ["Ti", "4c", 0.1745, 0.25, 0.8802], ["O", "4c", 0.008, 0.25, 0.8455], ["O", "4c", 0.2238, 0.25, 0.0419], ["O", "4c", 0.257, 0.25, 0.7298], ["O", "4c", 0.2643, 0.25, 0.3829], ["O", "4c", 0.4933, 0.25, 0.1049]], "relaxed_in": "r²SCAN", "starting_structure": "a calculated one from the Materials Project"}, "values": {"highest_mode_slope_cm-1_per_GPa": 4.1, "highest_mode_gruneisen_parameter": 0.71, "least_gruneisen_parameter_of_modes_from_50_cm-1": -1.1, "modes": [{"frequency_cm-1": 74, "symmetry": "Ag", "allowed_in": "Raman", "gruneisen_parameter": 0.1, "slope_cm-1_per_GPa": 0.0, "kinetic_energy_and_motion": "Tb 65%, Ti 18%, O 17%"}, {"frequency_cm-1": 79, "symmetry": "Ag", "allowed_in": "Raman", "gruneisen_parameter": 1.3, "slope_cm-1_per_GPa": 0.7, "kinetic_energy_and_motion": "Tb 81%"}, {"frequency_cm-1": 79, "symmetry": "B2g", "allowed_in": "Raman", "gruneisen_parameter": -1.1, "slope_cm-1_per_GPa": -0.6, "kinetic_energy_and_motion": "Tb 74%, O 19%"}, {"frequency_cm-1": 84, "symmetry": "B3g", "allowed_in": "Raman", "gruneisen_parameter": 1.3, "slope_cm-1_per_GPa": 0.7, "kinetic_energy_and_motion": "Tb 85%"}, {"frequency_cm-1": 85, "symmetry": "Au", "allowed_in": "neither Raman nor infrared", "gruneisen_parameter": 1.0, "slope_cm-1_per_GPa": 0.6, "kinetic_energy_and_motion": "Tb 91%"}, {"frequency_cm-1": 88, "symmetry": "B1g", "allowed_in": "Raman", "gruneisen_parameter": 0.3, "slope_cm-1_per_GPa": 0.2, "kinetic_energy_and_motion": "Tb 76%"}, {"frequency_cm-1": 88, "symmetry": "B1u", "allowed_in": "infrared", "gruneisen_parameter": 1.0, "slope_cm-1_per_GPa": 0.6, "kinetic_energy_and_motion": "Tb 86%"}, {"frequency_cm-1": 102, "symmetry": "B3u", "allowed_in": "infrared", "gruneisen_parameter": 1.5, "slope_cm-1_per_GPa": 1.0, "kinetic_energy_and_motion": "Tb 94%"}, {"frequency_cm-1": 103, "symmetry": "Au", "allowed_in": "neither Raman nor infrared", "gruneisen_parameter": 0.7, "slope_cm-1_per_GPa": 0.5, "kinetic_energy_and_motion": "Tb 94%"}, {"frequency_cm-1": 107, "symmetry": "B1g", "allowed_in": "Raman", "gruneisen_parameter": 1.4, "slope_cm-1_per_GPa": 1.0, "kinetic_energy_and_motion": "Tb 95%"}, {"frequency_cm-1": 109, "symmetry": "Ag", "allowed_in": "Raman", "gruneisen_parameter": 1.3, "slope_cm-1_per_GPa": 0.9, "kinetic_energy_and_motion": "Tb 91%"}, {"frequency_cm-1": 109, "symmetry": "B2u", "allowed_in": "infrared", "gruneisen_parameter": 1.1, "slope_cm-1_per_GPa": 0.8, "kinetic_energy_and_motion": "Tb 93%"}, {"frequency_cm-1": 113, "symmetry": "B3g", "allowed_in": "Raman", "gruneisen_parameter": 1.1, "slope_cm-1_per_GPa": 0.8, "kinetic_energy_and_motion": "Tb 94%"}, {"frequency_cm-1": 115, "symmetry": "B3u", "allowed_in": "infrared", "gruneisen_parameter": 1.5, "slope_cm-1_per_GPa": 1.2, "kinetic_energy_and_motion": "Tb 78%"}, {"frequency_cm-1": 119, "symmetry": "B1u", "allowed_in": "infrared", "gruneisen_parameter": -0.1, "slope_cm-1_per_GPa": -0.1, "kinetic_energy_and_motion": "Tb 71%, O 22%"}, {"frequency_cm-1": 128, "symmetry": "B2g", "allowed_in": "Raman", "gruneisen_parameter": 1.8, "slope_cm-1_per_GPa": 1.5, "kinetic_energy_and_motion": "Tb 89%"}, {"frequency_cm-1": 142, "symmetry": "B3u", "allowed_in": "infrared", "gruneisen_parameter": 1.6, "slope_cm-1_per_GPa": 1.6, "kinetic_energy_and_motion": "Tb 74%, O 21%"}, {"frequency_cm-1": 144, "symmetry": "B2g", "allowed_in": "Raman", "gruneisen_parameter": 1.4, "slope_cm-1_per_GPa": 1.4, "kinetic_energy_and_motion": "Tb 78%"}, {"frequency_cm-1": 160, "symmetry": "B2g", "allowed_in": "Raman", "gruneisen_parameter": 1.3, "slope_cm-1_per_GPa": 1.4, "kinetic_energy_and_motion": "Tb 88%"}, {"frequency_cm-1": 165, "symmetry": "Au", "allowed_in": "neither Raman nor infrared", "gruneisen_parameter": 1.6, "slope_cm-1_per_GPa": 1.7, "kinetic_energy_and_motion": "Ti 82%, O 16%"}, {"frequency_cm-1": 165, "symmetry": "B1u", "allowed_in": "infrared", "gruneisen_parameter": 2.3, "slope_cm-1_per_GPa": 2.5, "kinetic_energy_and_motion": "Tb 91%"}, {"frequency_cm-1": 165, "symmetry": "B3g", "allowed_in": "Raman", "gruneisen_parameter": 1.6, "slope_cm-1_per_GPa": 1.8, "kinetic_energy_and_motion": "Ti 75%"}, {"frequency_cm-1": 171, "symmetry": "Ag", "allowed_in": "Raman", "gruneisen_parameter": 1.0, "slope_cm-1_per_GPa": 1.1, "kinetic_energy_and_motion": "Tb 44%, O 44%"}, {"frequency_cm-1": 174, "symmetry": "B2u", "allowed_in": "infrared", "gruneisen_parameter": 1.59, "slope_cm-1_per_GPa": 1.9, "kinetic_energy_and_motion": "Ti 68%, Tb 23%"}, {"frequency_cm-1": 177, "symmetry": "B1g", "allowed_in": "Raman", "gruneisen_parameter": 1.73, "slope_cm-1_per_GPa": 2.1, "kinetic_energy_and_motion": "Ti 68%, Tb 23%"}, {"frequency_cm-1": 193, "symmetry": "Ag", "allowed_in": "Raman", "gruneisen_parameter": 1.8, "slope_cm-1_per_GPa": 2.3, "kinetic_energy_and_motion": "Tb 60%, O 28%"}, {"frequency_cm-1": 195, "symmetry": "B3u", "allowed_in": "infrared", "gruneisen_parameter": 1.63, "slope_cm-1_per_GPa": 2.1, "kinetic_energy_and_motion": "O 48%, Tb 37%"}, {"frequency_cm-1": 204, "symmetry": "B1u", "allowed_in": "infrared", "gruneisen_parameter": 0.87, "slope_cm-1_per_GPa": 1.2, "kinetic_energy_and_motion": "O 64%, Tb 30%"}, {"frequency_cm-1": 217, "symmetry": "B2g", "allowed_in": "Raman", "gruneisen_parameter": 0.78, "slope_cm-1_per_GPa": 1.1, "kinetic_energy_and_motion": "Tb 44%, O 41%"}, {"frequency_cm-1": 228, "symmetry": "B1u", "allowed_in": "infrared", "gruneisen_parameter": 1.44, "slope_cm-1_per_GPa": 2.2, "kinetic_energy_and_motion": "O 48%, Ti 34%, Tb 18%"}, {"frequency_cm-1": 235, "symmetry": "B3u", "allowed_in": "infrared", "gruneisen_parameter": 1.83, "slope_cm-1_per_GPa": 2.9, "kinetic_energy_and_motion": "O 48%, Tb 29%, Ti 24%"}, {"frequency_cm-1": 237, "symmetry": "B2g", "allowed_in": "Raman", "gruneisen_parameter": 1.3, "slope_cm-1_per_GPa": 2.1, "kinetic_energy_and_motion": "O 67%, Ti 24%"}, {"frequency_cm-1": 240, "symmetry": "Ag", "allowed_in": "Raman", "gruneisen_parameter": 1.89, "slope_cm-1_per_GPa": 3.0, "kinetic_energy_and_motion": "O 55%, Tb 23%, Ti 21%"}, {"frequency_cm-1": 249, "symmetry": "B1u", "allowed_in": "infrared", "gruneisen_parameter": 1.42, "slope_cm-1_per_GPa": 2.4, "kinetic_energy_and_motion": "O 60%, Ti 24%, Tb 16%"}, {"frequency_cm-1": 250, "symmetry": "Ag", "allowed_in": "Raman", "gruneisen_parameter": 2.66, "slope_cm-1_per_GPa": 4.5, "kinetic_energy_and_motion": "O 66%, Ti 18%, Tb 16%"}, {"frequency_cm-1": 267, "symmetry": "B2g", "allowed_in": "Raman", "gruneisen_parameter": 1.57, "slope_cm-1_per_GPa": 2.8, "kinetic_energy_and_motion": "O 64%, Ti 35%"}, {"frequency_cm-1": 269, "symmetry": "B2u", "allowed_in": "infrared", "gruneisen_parameter": 2.34, "slope_cm-1_per_GPa": 4.2, "kinetic_energy_and_motion": "O 92%"}, {"frequency_cm-1": 269, "symmetry": "Ag", "allowed_in": "Raman", "gruneisen_parameter": 1.4, "slope_cm-1_per_GPa": 2.5, "kinetic_energy_and_motion": "O 81%"}, {"frequency_cm-1": 272, "symmetry": "Au", "allowed_in": "neither Raman nor infrared", "gruneisen_parameter": 2.35, "slope_cm-1_per_GPa": 4.3, "kinetic_energy_and_motion": "O 93%"}, {"frequency_cm-1": 278, "symmetry": "B3u", "allowed_in": "infrared", "gruneisen_parameter": 0.49, "slope_cm-1_per_GPa": 0.9, "kinetic_energy_and_motion": "O 65%, Ti 33%"}, {"frequency_cm-1": 289, "symmetry": "B2g", "allowed_in": "Raman", "gruneisen_parameter": 1.72, "slope_cm-1_per_GPa": 3.3, "kinetic_energy_and_motion": "O 74%, Ti 22%"}, {"frequency_cm-1": 297, "symmetry": "B3g", "allowed_in": "Raman", "gruneisen_parameter": 2.26, "slope_cm-1_per_GPa": 4.5, "kinetic_energy_and_motion": "O 92%"}, {"frequency_cm-1": 298, "symmetry": "B3u", "allowed_in": "infrared", "gruneisen_parameter": 2.08, "slope_cm-1_per_GPa": 4.2, "kinetic_energy_and_motion": "O 95%"}, {"frequency_cm-1": 304, "symmetry": "B1g", "allowed_in": "Raman", "gruneisen_parameter": 1.99, "slope_cm-1_per_GPa": 4.1, "kinetic_energy_and_motion": "O 98%"}, {"frequency_cm-1": 316, "symmetry": "Au", "allowed_in": "neither Raman nor infrared", "gruneisen_parameter": 1.97, "slope_cm-1_per_GPa": 4.2, "kinetic_energy_and_motion": "O 93%"}, {"frequency_cm-1": 317, "symmetry": "B1u", "allowed_in": "infrared", "gruneisen_parameter": 1.64, "slope_cm-1_per_GPa": 3.5, "kinetic_energy_and_motion": "O 87%"}, {"frequency_cm-1": 318, "symmetry": "B3g", "allowed_in": "Raman", "gruneisen_parameter": 1.81, "slope_cm-1_per_GPa": 3.9, "kinetic_energy_and_motion": "O 93%"}, {"frequency_cm-1": 323, "symmetry": "B2u", "allowed_in": "infrared", "gruneisen_parameter": 1.89, "slope_cm-1_per_GPa": 4.1, "kinetic_energy_and_motion": "O 96%"}, {"frequency_cm-1": 328, "symmetry": "B1u", "allowed_in": "infrared", "gruneisen_parameter": 1.68, "slope_cm-1_per_GPa": 3.7, "kinetic_energy_and_motion": "O 99%"}, {"frequency_cm-1": 334, "symmetry": "B1g", "allowed_in": "Raman", "gruneisen_parameter": 1.65, "slope_cm-1_per_GPa": 3.7, "kinetic_energy_and_motion": "O 92%"}, {"frequency_cm-1": 335, "symmetry": "B2u", "allowed_in": "infrared", "gruneisen_parameter": 2.1, "slope_cm-1_per_GPa": 4.7, "kinetic_energy_and_motion": "O 85%"}, {"frequency_cm-1": 341, "symmetry": "B3u", "allowed_in": "infrared", "gruneisen_parameter": 1.08, "slope_cm-1_per_GPa": 2.5, "kinetic_energy_and_motion": "O 86%"}, {"frequency_cm-1": 355, "symmetry": "B3u", "allowed_in": "infrared", "gruneisen_parameter": 1.02, "slope_cm-1_per_GPa": 2.4, "kinetic_energy_and_motion": "O 90%"}, {"frequency_cm-1": 364, "symmetry": "B3g", "allowed_in": "Raman", "gruneisen_parameter": 1.64, "slope_cm-1_per_GPa": 4.0, "kinetic_energy_and_motion": "O 92%"}, {"frequency_cm-1": 368, "symmetry": "Au", "allowed_in": "neither Raman nor infrared", "gruneisen_parameter": 1.93, "slope_cm-1_per_GPa": 4.8, "kinetic_energy_and_motion": "O 91%"}, {"frequency_cm-1": 378, "symmetry": "B1g", "allowed_in": "Raman", "gruneisen_parameter": 1.81, "slope_cm-1_per_GPa": 4.6, "kinetic_energy_and_motion": "O 93%"}, {"frequency_cm-1": 384, "symmetry": "Ag", "allowed_in": "Raman", "gruneisen_parameter": 1.04, "slope_cm-1_per_GPa": 2.7, "kinetic_energy_and_motion": "O 98%"}, {"frequency_cm-1": 388, "symmetry": "B2g", "allowed_in": "Raman", "gruneisen_parameter": 1.24, "slope_cm-1_per_GPa": 3.2, "kinetic_energy_and_motion": "O 99%"}, {"frequency_cm-1": 392, "symmetry": "B2g", "allowed_in": "Raman", "gruneisen_parameter": 1.24, "slope_cm-1_per_GPa": 3.3, "kinetic_energy_and_motion": "O 85%"}, {"frequency_cm-1": 397, "symmetry": "B1u", "allowed_in": "infrared", "gruneisen_parameter": 1.47, "slope_cm-1_per_GPa": 3.9, "kinetic_energy_and_motion": "O 77%, Ti 21%"}, {"frequency_cm-1": 398, "symmetry": "Ag", "allowed_in": "Raman", "gruneisen_parameter": 1.11, "slope_cm-1_per_GPa": 3.0, "kinetic_energy_and_motion": "O 97%"}, {"frequency_cm-1": 406, "symmetry": "B3u", "allowed_in": "infrared", "gruneisen_parameter": 1.56, "slope_cm-1_per_GPa": 4.3, "kinetic_energy_and_motion": "O 92%"}, {"frequency_cm-1": 435, "symmetry": "B1g", "allowed_in": "Raman", "gruneisen_parameter": 1.05, "slope_cm-1_per_GPa": 3.1, "kinetic_energy_and_motion": "O 98%"}, {"frequency_cm-1": 439, "symmetry": "Au", "allowed_in": "neither Raman nor infrared", "gruneisen_parameter": 1.05, "slope_cm-1_per_GPa": 3.1, "kinetic_energy_and_motion": "O 97%"}, {"frequency_cm-1": 453, "symmetry": "B2g", "allowed_in": "Raman", "gruneisen_parameter": 1.08, "slope_cm-1_per_GPa": 3.3, "kinetic_energy_and_motion": "O 86%"}, {"frequency_cm-1": 460, "symmetry": "Ag", "allowed_in": "Raman", "gruneisen_parameter": 0.62, "slope_cm-1_per_GPa": 1.9, "kinetic_energy_and_motion": "O 71%, Ti 29%"}, {"frequency_cm-1": 461, "symmetry": "B1u", "allowed_in": "infrared", "gruneisen_parameter": 0.49, "slope_cm-1_per_GPa": 1.5, "kinetic_energy_and_motion": "O 63%, Ti 36%"}, {"frequency_cm-1": 471, "symmetry": "B2u", "allowed_in": "infrared", "gruneisen_parameter": 0.99, "slope_cm-1_per_GPa": 3.1, "kinetic_energy_and_motion": "O 99%"}, {"frequency_cm-1": 471, "symmetry": "B1u", "allowed_in": "infrared", "gruneisen_parameter": 0.86, "slope_cm-1_per_GPa": 2.7, "kinetic_energy_and_motion": "O 91%"}, {"frequency_cm-1": 472, "symmetry": "Ag", "allowed_in": "Raman", "gruneisen_parameter": 0.96, "slope_cm-1_per_GPa": 3.0, "kinetic_energy_and_motion": "O 91%"}, {"frequency_cm-1": 472, "symmetry": "B3g", "allowed_in": "Raman", "gruneisen_parameter": 1.0, "slope_cm-1_per_GPa": 3.2, "kinetic_energy_and_motion": "O 99%"}, {"frequency_cm-1": 484, "symmetry": "B2g", "allowed_in": "Raman", "gruneisen_parameter": 1.24, "slope_cm-1_per_GPa": 4.0, "kinetic_energy_and_motion": "O 96%"}, {"frequency_cm-1": 497, "symmetry": "B3u", "allowed_in": "infrared", "gruneisen_parameter": 0.67, "slope_cm-1_per_GPa": 2.2, "kinetic_energy_and_motion": "O 87%"}, {"frequency_cm-1": 511, "symmetry": "Ag", "allowed_in": "Raman", "gruneisen_parameter": 1.13, "slope_cm-1_per_GPa": 3.9, "kinetic_energy_and_motion": "O 86%"}, {"frequency_cm-1": 516, "symmetry": "B1u", "allowed_in": "infrared", "gruneisen_parameter": 1.03, "slope_cm-1_per_GPa": 3.5, "kinetic_energy_and_motion": "O 97%"}, {"frequency_cm-1": 517, "symmetry": "B2g", "allowed_in": "Raman", "gruneisen_parameter": 1.01, "slope_cm-1_per_GPa": 3.5, "kinetic_energy_and_motion": "O 96%"}, {"frequency_cm-1": 549, "symmetry": "B3u", "allowed_in": "infrared", "gruneisen_parameter": 1.1, "slope_cm-1_per_GPa": 4.1, "kinetic_energy_and_motion": "O 94%"}, {"frequency_cm-1": 567, "symmetry": "Ag", "allowed_in": "Raman", "gruneisen_parameter": 1.49, "slope_cm-1_per_GPa": 5.7, "kinetic_energy_and_motion": "O 82%, Ti 18%; stretches Ti–O"}, {"frequency_cm-1": 568, "symmetry": "B1u", "allowed_in": "infrared", "gruneisen_parameter": 1.49, "slope_cm-1_per_GPa": 5.7, "kinetic_energy_and_motion": "O 82%, Ti 17%; stretches Ti–O"}, {"frequency_cm-1": 601, "symmetry": "B3g", "allowed_in": "Raman", "gruneisen_parameter": 1.45, "slope_cm-1_per_GPa": 5.8, "kinetic_energy_and_motion": "O 97%; stretches Ti–O"}, {"frequency_cm-1": 601, "symmetry": "B2u", "allowed_in": "infrared", "gruneisen_parameter": 1.45, "slope_cm-1_per_GPa": 5.8, "kinetic_energy_and_motion": "O 97%; stretches Ti–O"}, {"frequency_cm-1": 607, "symmetry": "B1g", "allowed_in": "Raman", "gruneisen_parameter": 1.4, "slope_cm-1_per_GPa": 5.7, "kinetic_energy_and_motion": "O 97%; stretches Ti–O"}, {"frequency_cm-1": 608, "symmetry": "Au", "allowed_in": "neither Raman nor infrared", "gruneisen_parameter": 1.39, "slope_cm-1_per_GPa": 5.7, "kinetic_energy_and_motion": "O 98%; stretches Ti–O"}, {"frequency_cm-1": 622, "symmetry": "B3u", "allowed_in": "infrared", "gruneisen_parameter": 1.07, "slope_cm-1_per_GPa": 4.5, "kinetic_energy_and_motion": "O 77%, Ti 22%; stretches Ti–O"}, {"frequency_cm-1": 667, "symmetry": "B2g", "allowed_in": "Raman", "gruneisen_parameter": 0.98, "slope_cm-1_per_GPa": 4.4, "kinetic_energy_and_motion": "O 85%; stretches Ti–O"}, {"frequency_cm-1": 671, "symmetry": "Ag", "allowed_in": "Raman", "gruneisen_parameter": 1.1, "slope_cm-1_per_GPa": 4.9, "kinetic_energy_and_motion": "O 82%, Ti 18%; stretches Ti–O"}, {"frequency_cm-1": 697, "symmetry": "B1u", "allowed_in": "infrared", "gruneisen_parameter": 1.03, "slope_cm-1_per_GPa": 4.8, "kinetic_energy_and_motion": "O 97%; stretches Ti–O"}, {"frequency_cm-1": 711, "symmetry": "B2g", "allowed_in": "Raman", "gruneisen_parameter": 1.03, "slope_cm-1_per_GPa": 4.9, "kinetic_energy_and_motion": "O 79%, Ti 20%; stretches Ti–O"}, {"frequency_cm-1": 715, "symmetry": "B3u", "allowed_in": "infrared", "gruneisen_parameter": 1.05, "slope_cm-1_per_GPa": 5.0, "kinetic_energy_and_motion": "O 85%; stretches Ti–O"}, {"frequency_cm-1": 798, "symmetry": "Ag", "allowed_in": "Raman", "gruneisen_parameter": 0.75, "slope_cm-1_per_GPa": 4.0, "kinetic_energy_and_motion": "O 83%, Ti 17%; stretches Ti–O"}, {"frequency_cm-1": 824, "symmetry": "B3u", "allowed_in": "infrared", "gruneisen_parameter": 0.78, "slope_cm-1_per_GPa": 4.3, "kinetic_energy_and_motion": "O 78%, Ti 22%; stretches Ti–O"}, {"frequency_cm-1": 837, "symmetry": "B2g", "allowed_in": "Raman", "gruneisen_parameter": 0.68, "slope_cm-1_per_GPa": 3.8, "kinetic_energy_and_motion": "O 77%, Ti 23%; stretches Ti–O"}, {"frequency_cm-1": 860, "symmetry": "B1u", "allowed_in": "infrared", "gruneisen_parameter": 0.71, "slope_cm-1_per_GPa": 4.1, "kinetic_energy_and_motion": "O 76%, Ti 24%; stretches Ti–O"}], "bulk_modulus_GPa": 149, "percent_change_of_axes_for_1_percent_of_volume": {"a": 0.43, "b": 0.29, "c": 0.28}}, "ground_state": {"method": "r²SCAN", "program": "our DFT code", "energy_above_hull_meV_per_atom": 0, "magnetic_order_without_4f_moments": "none"}, "notes_on_the_results": {"notes": ["A separate calculation of its harmonic spectrum, by frozen waves, found no imaginary mode at its own wavevectors.", "The remaining notes are on the crystal's structure and ground state.", "Learned potentials relaxed some other structures of this formula and put them higher, and DFT didn't calculate them, so one may still be lower."]}, "run_times": {"this_property": ["Our DFT code, r²SCAN relaxation in a fixed cell, 6 runs (32 atoms, 90 k-points): from 18 s (2 steps) to 38 s (6 steps) on 16 vCPUs (AMD EPYC), summing to 3.0 min.", "Our DFT code, r²SCAN DFPT Γ-point phonons with their ground state, 3 runs (32 atoms, 24 k-points): 5.8 to 20 min each on 16 vCPUs, summing to 43 min.", "Together these used 12 vCPU-hours."]}}